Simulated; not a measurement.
{"formula": "RaPH", "space_group": "R3m", "property": "refractive index and optical absorption", "method": {"name": "r²SCAN+rVV10 by independent particles, moved to HSE06's gap, without excitons, local fields, phonons or spin–orbit coupling", "program": "dft", "known_error": "In our tests on 54 crystals with direct gaps over 1.2 eV, it missed the refractive index measured below the gap by 3% on average, while Abbe numbers were about a quarter too high, and absorption near the edge was often only half the measured."}, "notes": ["The onsets share the error of HSE06's gap. In our tests on 150 semiconductors to which it gave 1 to 4 eV, HSE06 missed the measured gap by 0.3 eV on average, and was up to about 1 eV too narrow in ionic ones.", "Coordinates of k are in the reciprocal axes of the conventional cell.", "The remaining notes are on the crystal's structure and ground state.", "Nearly all the compounds of Ra from which the hull is built are copies of like elements' compounds, so a missing competing phase is likelier than usual.", "The gap in r²SCAN+rVV10 is typically 20 to 30% too narrow, by our tests."], "caution": "Some of these results are doubtful; see the notes after them.", "structure": {"cell": {"a": 5.066, "c": 10.81}, "sites": [["Ra", "3a", 0, 0, 0], ["P", "3a", 0, 0, 0.4957], ["H", "3a", 0, 0, 0.3622]], "relaxed_in": "r²SCAN+rVV10", "starting_structure": "a guess, made by putting other elements into another crystal's structure, with its cell estimated from like compounds, by learned potentials and a fit to DFT's volumes"}, "values": {"refractive_index_at_long_wavelengths": 2.36, "electronic_permittivity": 5.57, "refractive_index_at_589_nm": 2.81, "refractive_index_at_589_nm_by_polarisation": {"across c": 2.91, "along c": 2.61}, "birefringence_at_long_wavelengths": 0.113, "birefringence_at_589_nm": 0.303, "abbe_number": null, "onset_of_direct_absorption_at_1_per_μm_eV": 2.0, "onset_above_band_gap_eV": 0.3, "onset_of_direct_absorption_at_10_per_μm_eV": 2.47, "direct_absorption_at_589_nm_per_μm": 5.2, "efficiency_of_an_ideal_solar_cell_0.5_μm_thick_by_direct_absorption_percent": 18.8}, "ground_state": {"method": "r²SCAN+rVV10", "program": "dft", "energy_above_hull_meV_per_atom": 0, "magnetic_order": "none"}, "notes_on_the_results": {"notes": ["Every transition is moved up by 0.52 eV, which makes the least direct gap 1.98 eV, as in HSE06. The band gap in HSE06 is 1.70 eV, and without phonons nothing is absorbed between the two.", "The transition across r²SCAN+rVV10's least direct gap, at the zone-boundary point k = (0, 0.5, 1), is allowed: its Kane energy 2|p|²/m is 1.25 eV, as a mean over polarisations (1.5 across c and 0.83 along c). That is summed over the 2 transitions within about 0.03 eV of the lowest.", "Up to 9 eV, the mean ε₂, smoothed by 0.1 eV, has peaks of 4.4 at 3.6 eV, 7.3 at 6.1 eV and 7.3 at 6.9 eV.", "Light of 589 nm lies above the direct gap, so the index there is the real part of a complex one, which we haven't tested and which can change fast with the wavelength. The mean index rises by 0.0090 from 656 to 486 nm, for an Abbe number of 200.7, which doesn't count, since the crystal absorbs at or near those wavelengths.", "Sunlight (AM1.5G) offers 22.4 mA/cm² above the band gap of 1.70 eV, of which a film 500 nm thick on a mirror, with no reflection at its front, absorbs 14.6 by direct transitions. With only the radiative loss of a perfect absorber with that gap, a film's efficiency would be 18.8%.", "Spin–orbit coupling, which is left out, narrows the least direct gap by 0.20 eV, and may move the onsets by as much. The absorption at 589 nm could then be much stronger."]}, "run_times": {"this_property": ["HSE06 single point (3 atoms, 6×6×6 k-mesh): 12 s on 16 vCPUs (Intel Xeon).", "r²SCAN+rVV10 single point with independent-particle optics, 2 runs (3 atoms, 6×6×6 k-mesh): 15 s (1 k-point for the optics, 11 empty bands) and 38 s (21 empty bands, k·p interpolation between the k-points) on 4 vCPUs (Intel Xeon).", "Together these used 6.7 vCPU-minutes."]}}